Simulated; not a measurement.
{"formula": "Ca3Cu2Zn2As4", "space_group": "P-3m1", "property": "point defect", "of": {"defect": "V on Zn's site"}, "method": {"name": "r²SCAN supercell at one k-point, searched from several starting structures in PBEsol, corrected for its size, and set against HSE06's band edges", "program": "VASP 6.6.1, with our DFT code for the band edges and the permittivity, and pydefect 0.10.1 for the correction", "known_error": "Twenty-nine levels of Ti to Cu, nearly all in tetrahedral semiconductors, were 0.2 eV from measured ones on average, but both in gaps of over 3.5 eV were 0.8 too high; formation energies were 0.5 eV off for Schottky and Frenkel pairs, nearly all in halides, and a like calculation of neutral oxygen vacancies was 0.8 eV off."}, "notes": ["Charges from +3 to −3 were calculated, in a supercell of 77 atoms whose images lie 11.0 Å apart. There, at one mean-value k-point, away from Γ, VASP relaxed 38 defect structures with PBEsol, and then, with r²SCAN, the best at each charge that the defect held. A relaxation stops, often at its first step in the second functional, once it is predicted to gain under 4 meV more in the first or 8 meV in the second, and that gain is counted. One that runs out of steps may have up to 50 meV left. The size correction (after Kumagai and Oba) uses a static permittivity of 17 to 21 by axis, from our DFT code's perturbation theory with r²SCAN. That functional gives this crystal a direct gap of only 0.21 eV, so the permittivity is a rough one, from a coarse k-mesh that avoids the points of high symmetry.", "Where V has a partly filled d or f shell, its levels are less sure, since r²SCAN misplaces such a shell."], "caution": "Some of these results are doubtful; see the notes after them.", "values": {"host_band_gap_eV": 0.67, "stable_charges": [0, -1], "transition_levels": [{"charges": "0/-1", "above_valence_band_eV": 0.47, "below_conduction_band_eV": 0.2}], "formation_energy_with_fermi_level_at_valence_band_top_eV": {"+1": 0.81, "0": 0.61, "-1": 1.08, "-2": 1.88}, "formation_energy_with_fermi_level_in_mid_gap_eV": 0.61, "growth_for_these_energies": {"favours_the_defect": "most", "chemical_potentials_from_elements_at_0_K_eV": {"V": -0.48, "Zn": -0.2}, "in_equilibrium_with": ["solid CaCuAs from the Materials Project", "solid VAs from the Materials Project", "solid Cu₃Zn (structure by analogy)", "solid Ca₂ZnAs₂ (structure by analogy)"]}, "unpaired_electrons": {"0": 3, "-1": 4}, "capture_of_a_carrier": {"charge_before": -1, "captures": "hole", "zero_phonon_line_eV": 0.47, "relaxation_energy_eV": 0.21, "mean_phonon_energy_meV": 24, "huang_rhys_factor": 8.6, "classical_barrier_to_nonradiative_capture_eV": 0.08, "emission_peak_if_radiative_eV": 0.26, "emission_width_at_300_K_eV": 0.25}}, "structure": {"cell": {"a": 4.155, "c": 14.911}, "sites": [["Ca", "1a", 0, 0, 0], ["Ca", "2c", 0, 0, 0.2661], ["Cu", "2d", "1/3", "2/3", 0.1347], ["Zn", "2d", "1/3", "2/3", 0.5616], ["As", "2d", "1/3", "2/3", 0.3876], ["As", "2d", "1/3", "2/3", 0.8669]], "relaxed_in": "r²SCAN", "starting_structure": "a calculated one from the Open Quantum Materials Database"}, "ground_state": {"method": "r²SCAN", "program": "our DFT code", "energy_above_hull_meV_per_atom": 0, "magnetic_order": "none"}, "notes_on_the_results": {"notes": ["Aligned by the mean electrostatic potential, HSE06's valence-band top lies 0.24 eV below r²SCAN's, and its conduction-band bottom 0.21 eV above r²SCAN's, whose gap is 0.21 eV with the supercell's settings. Unless it is said below, a deep level stays put while those edges move, so its depth changes by that edge's shift.", "No positive state was found to be stable in the gap (though the crossing (+1/0) lies only 0.20 eV inside the valence band).", "At a charge of 0, with three unpaired electrons and 89% of the atoms' spin on one V, it has 4 As at 2.51 to 2.56 Å and 3 Zn at 2.96 to 2.99 Å, where Zn had 4 As at 2.52 to 2.59 Å and 3 Zn at 3.02 Å. At a charge of −1, with four unpaired electrons and 86% of the atoms' spin on one V, it has 4 As at 2.59 Å and 3 Zn at 2.90 to 2.93 Å, where Zn had 4 As at 2.52 to 2.59 Å and 3 Zn at 3.02 Å.", "At a charge of −1 the defect can capture a hole from the valence-band top, which frees 0.47 eV. The atoms then move, by 1.9 amu^½ Å in mass-weighted distance, and give 0.21 eV to phonons, so the emission peaks at 0.26 eV. Of that relaxation, 0.06 eV is the correction for the cell's size, mostly for the ions' polarisation beyond it. The motion and its forces are only those within the cell. By the forces that set off that motion, the phonons' mean energy is 24 meV, and so the Huang–Rhys factor is 8.6. That makes the band 0.17 eV wide at half its height in the cold, and 0.25 eV at 300 K. The two states' parabolas cross 0.08 eV up, which is the classical barrier to capture without light. Any error in HSE06's gap passes into these energies. Stiff modes rule the phonons' mean energy, so the Huang–Rhys factor is a lower bound. This isn't the light of a transition within V's own d or f shells, which wasn't calculated. In our tests in GaN, this method's emission peaks were 0.15 to 0.9 eV too low.", "These numbers aren't settled, and are only for information. With the Fermi level at the valence-band top, the formation energy came out at 3.56 eV at a charge of +3 and 4.62 eV at −3.", "At a charge of −2, where it isn't stable, the last carriers may be the band's own, which only so small a cell holds near the defect. The level (0/−1) lies inside r²SCAN's own conduction band, and would leave the gap if it moved with that edge to HSE06's. Only the nearest neighbours are listed, so longer bonds may be left out.", "The remaining notes are on the crystal's structure and ground state.", "In r²SCAN, a gap as narrow as this crystal's is often half the real one, or less."]}, "run_times": {"this_property": ["Our DFT code, r²SCAN single point (11 atoms, 72 k-points): 8 s on 4 vCPUs (AMD EPYC).", "Our DFT code, HSE06 single point with band energies, 3 runs (11 atoms, 98 k-points): from 69 s (bands at 1 k-point) to 2.2 min (bands at 4 k-points) on 16 vCPUs (AMD EPYC), summing to 4.7 min.", "Our DFT code, r²SCAN single point with band energies (11 atoms, 98 k-points, bands at 4 k-points): 7 s on 4 vCPUs (AMD EPYC).", "Our DFT code, r²SCAN DFPT permittivity and Born charges with their ground state (11 atoms, 54 k-points): 3.0 min on 16 vCPUs (AMD EPYC).", "Our DFT code, r²SCAN DFPT Γ-point phonons with their ground state (11 atoms, 54 k-points): 8.1 min on 16 vCPUs (AMD EPYC).", "pydefect, finite-size charge corrections, 42 runs: 2 to 4 s each on 4 vCPUs, summing to 1.7 min.", "Its runs, timed or not, include those on the perfect crystal, and any on an element, but not those behind its hull of competing phases."]}}